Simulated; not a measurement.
{"formula": "K3Ce3NpS8", "space_group": "R-3m", "property": "relaxed structure and formation energy", "method": {"name": "r²SCAN+rVV10", "program": "dft", "known_error": "On compounds of Pa to Cm in our tests, with or without rVV10, it missed over 50 measured formation enthalpies by 0.07 to 0.08 eV per atom and 147 volumes by 2.2% on average."}, "notes": ["A learned potential took the relaxation's first steps, and DFT finished it. No distortion of lower symmetry was looked for, except any that an order of spins or orbitals brings, so the crystal may be unstable against one.", "The hull is built from a list of measured and predicted phases of these elements, in the same method. Most of those were relaxed by a learned potential and then loosely by DFT, which in a few left the potential's cell as it was.", "In our tests the cohesive energies of Th to Cm missed by up to 1 eV per atom.", "A label such as S1 counts that element's sites, in the structure's order.", "The formation energy is relative to bcc K, fcc Ce, α-Np and orthorhombic S₈.", "Our list of phases has no other structure of this formula, so none was compared.", "r²SCAN leaves the 4f electron of trivalent Ce at the Fermi level, which can make an insulator a metal. A partly filled 4f shell has several states in r²SCAN, and a calculation can end in one that is up to 0.1 eV per atom above the lowest.", "A partly filled 5f shell has several states in r²SCAN, and a calculation can end in one that is up to 0.1 eV per atom above the lowest, with another gap and another ranking of the magnetic orders.", "The moments on neptunium are the spins alone, without the orbital moment, which opposes the spin and is usually as large or larger. The real moments on neptunium, and their order, may be quite different, or they may vanish.", "Neptunium has no stable isotope, so this crystal is radioactive.", "r²SCAN+rVV10 can choose the wrong magnetic order, or give one to a crystal that really has none.", "The moment on Ce is the spin alone, without the orbital moment, which opposes the spin and is usually larger."], "structure": {"cell": {"a": 8.34, "c": 21.932}, "sites": [["K", "9d", 0.5, 0, 0.5], ["Ce", "9e", 0.5, 0, 0], ["Np", "3a", 0, 0, 0], ["S", "6c", 0, 0, 0.2636], ["S", "18h", 0.1592, 0.8408, 0.0666]], "relaxed_in": "r²SCAN+rVV10", "before_relaxation": {"source": "a calculated one from the Alexandria database", "space_group": "R-3m", "cell": {"a": 8.321, "c": 22.3}, "sites": [["K", "9d", 0.5, 0, 0.5], ["Ce", "9e", 0.5, 0, 0], ["Np", "3a", 0, 0, 0], ["S", "6c", 0, 0, 0.265], ["S", "18h", 0.1637, 0.8363, 0.065]]}}, "values": {"formation_energy_eV_per_atom": -2.072, "energy_above_hull_meV_per_atom": 26, "cohesive_energy_eV_per_atom": 5.09, "band_gap_eV": 0.17, "gap_is_direct": true, "least_direct_gap_eV": 0.17, "density_g_per_cm3": 3.89, "volume_Å3_per_atom": 29.36, "magnetic_order": "ferromagnetic", "kind_of_order_is_decided_in_this_method": true, "net_moment_μB_per_formula_unit": 6.0, "dimensions_of_bonding": 3, "is_polar": false, "nearest_neighbours_Å": {"Np–S": 2.72, "Ce–S": 2.85, "K–S": 3.21}, "neighbours": {"K": "6 S (2 at 3.21 and 4 at 3.22 Å) [KS₆ octahedron, angles 76 to 104°]", "Ce": "6 S (2 at 2.85 and 4 at 2.86 Å) [CeS₆ octahedron, angles 81 to 99°]", "Np": "6 S at 2.72 Å [NpS₆ octahedron, angles 86 to 94°]", "S1": "3 Ce at 2.85 Å and 3 K at 3.21 Å", "S2": "1 Np at 2.72 Å, 2 Ce at 2.86 Å and 2 K at 3.22 Å"}, "lowest_mixture_of_other_formulas": [{"formula": "KCeS2", "space_group": "R-3m", "share_of_atoms": 0.533, "formation_energy_eV_per_atom": -2.144, "structure_is_from": "the Materials Project"}, {"formula": "Ce2NpS5", "space_group": "Pnma", "share_of_atoms": 0.267, "formation_energy_eV_per_atom": -2.255, "structure_is_by_analogy": true}, {"formula": "K2NpS3", "space_group": "C2/m", "share_of_atoms": 0.2, "formation_energy_eV_per_atom": -1.769, "structure_is_from": "Alexandria"}], "energy_above_that_mixture_meV_per_atom": 26}, "notes_on_the_results": {"notes": ["Through its 6 S, Ce shares edges with 4 Ce and 2 Np. Through its 6 S, Np shares edges with 6 Ce. That count leaves out K.", "The band gap is direct, at the zone-boundary point k = (0, 0.5, 1). Both edges of the gap belong to the majority spin. The conduction bands are as low at the zone-boundary point k = (0.5, 0, 0.5), to within 0.01 eV. r²SCAN puts the filled 5f levels of neptunium too high and the empty ones too low, so the real gap may be much wider than r²SCAN's. Here k is in the reciprocal axes of the conventional cell.", "Its bands and formation energy have no values with spin–orbit coupling, since the further runs for that didn't find the crystal's gap again, even without the coupling. In r²SCAN+rVV10 their gaps are 0.14 eV with it and 0.06 eV without it, on their own k-mesh."]}, "run_times": {"relaxation_and_ground_state": ["The learned potential PET-OMat, first guess at the structure, which DFT may not use (15 atoms): 9 s on 4 vCPUs (Intel Xeon).", "r²SCAN+rVV10 single point, 2 runs (15 atoms, spin-polarised): 75 s (25 k-points) and 1.7 min (50 k-points, light settings) on 4 vCPUs.", "r²SCAN+rVV10 single point, 20 runs (spin-polarised): from 46 s (15 atoms, 128 k-points, light settings) to 17 min (30 atoms, 64 k-points, light settings) on 16 vCPUs, summing to 87 min.", "r²SCAN+rVV10 relaxation, 3 runs (spin-polarised): from 3.3 min (15 atoms, 108 k-points, 6 steps) to 6.1 min (15 atoms, 96 k-points, 4 steps) on 16 vCPUs (Intel Xeon), summing to 13 min.", "r²SCAN+rVV10 relaxation, 2 runs (15 atoms, spin-polarised): 11 min (96 k-points, 4 steps) and 14 min (108 k-points, 7 steps) on 32 vCPUs (Intel Xeon).", "r²SCAN+rVV10 relaxation, with its SCF unconverged, 2 runs (15 atoms, spin-polarised): 4.7 min (108 k-points) and 5.1 min (96 k-points) on 16 vCPUs (Intel Xeon).", "r²SCAN+rVV10 single point, with its SCF unconverged, 2 runs (15 atoms, 5×5×5 k-mesh, spin-polarised, light settings): 3.1 to 4.6 min each on 16 vCPUs (Intel Xeon).", "r²SCAN+rVV10 single point with band energies, 3 runs (15 atoms, spin-polarised): from 4.2 min (96 k-points, bands at 71 k-points) to 7.0 min (96 k-points, bands at 104 k-points) on 16 vCPUs, summing to 16 min.", "r²SCAN+rVV10+SOC single point with band energies, 2 runs (15 atoms, 3×3×3 k-mesh): 7.1 min (bands at 11 k-points) and 25 min (with a search for the band edges over many further k-points) on 16 vCPUs (Intel Xeon).", "Together these used 57 vCPU-hours."]}}